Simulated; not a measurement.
{"formula": "ErRuSi", "space_group": "Pnma", "property": "plasma frequency and Fermi velocity", "method": {"name": "r²SCAN", "program": "Our DFT code and BoltzTraP2 26.3.1", "known_error": "In our tests on 28 metals, its plasma frequencies missed the measured ones by 13% in the median and were mostly too high, most of all in the magnets Fe and FeSn, at 1.7 and 2.6 times the measured."}, "notes": ["BoltzTraP2 interpolated the bands from 440 irreducible k-points. The sums over the Fermi surface are at 300 K, without spin–orbit coupling. The plasma frequency is Drude's, unscreened. All electrons are taken to have one mean free path λ, which isn't calculated. Correlations that make electrons heavier are left out.", "The remaining notes are on the crystal's structure and ground state.", "Er is calculated as trivalent, with its 4f electrons held in the core, so their moment and levels are left out. Its PAW file is pslibrary's, regenerated with an added f projector that was set by agreement with VASP."], "caution": "The crystal's structure or ground state is in some doubt; see the notes after the results.", "values": {"plasma_frequency_eV": 3.06, "rms_fermi_velocity_1e5_m_per_s": 2.89, "resistivity_times_mean_free_path_1e-16_ohm_m2": 16.5, "lowest_plasma_frequency_eV": 2.13, "highest_plasma_frequency_eV": 3.83, "resistivity_times_mean_free_path_along_best_axis_1e-16_ohm_m2": 11.6, "resistivity_times_mean_free_path_along_worst_axis_1e-16_ohm_m2": 29.3}, "structure": {"cell": {"a": 6.917, "b": 4.292, "c": 7.029}, "sites": [["Er", "4c", 0.0138, 0.25, 0.1878], ["Ru", "4c", 0.3465, 0.25, 0.934], ["Si", "4c", 0.1962, 0.25, 0.6064]], "relaxed_in": "r²SCAN", "starting_structure": "a calculated one from the Materials Project"}, "ground_state": {"method": "r²SCAN", "program": "our DFT code", "energy_above_hull_meV_per_atom": 0, "magnetic_order_without_4f_moments": "none"}, "notes_on_the_results": {"notes": ["The plasma frequency is 3.83 eV along b, 2.98 along c and 2.13 along a, with a root mean square of 3.06. On their own k-mesh, these sums have 0.74 states per eV and atom at the Fermi level.", "The resistivity times λ is 11.6 × 10⁻¹⁶ Ω m² along b, 16.2 along c and 29.3 along a, with a harmonic mean of 16.5.", "The remaining notes are on the crystal's structure and ground state.", "Learned potentials relaxed some other structures of this formula and put them higher, and DFT didn't calculate them, so one may still be lower."]}, "run_times": {"this_property": ["Our DFT code, r²SCAN single point with band energies, 5 runs (12 atoms, 224 k-points): from 10 s (bands at 72 k-points) to 24 s (bands at 440 k-points) on 16 vCPUs (AMD EPYC), summing to 79 s.", "BoltzTraP2, band interpolation and Boltzmann transport, 3 runs (12 atoms, 7 bands): from 4 s (72 irreducible k-points) to 5 s (440 irreducible k-points) on 4 vCPUs (AMD EPYC), summing to 13 s.", "Together these used 22 vCPU-minutes."]}}